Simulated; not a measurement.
{"formula": "Pd8B2As", "space_group": "C2/m", "property": "Bader charges", "method": {"name": "r²SCAN, with Bader's analysis of the density", "program": "our DFT code", "known_error": "In our tests on over 100 crystals, our DFT code's and VASP's mean charges of an element differed by 0.01 e in the median, and by about 0.3 e at most, in perchlorates, where our DFT code's match a calculation with all the electrons."}, "notes": ["A Bader charge is not an oxidation state: in a salt it's usually smaller, and in an alloy it also counts how the atoms share the space.", "Our own script averages the atoms' charges, and gives any maximum of the density on a bond between two like atoms of a non-metal or metalloid to those atoms.", "Electrons between the atoms, as in an electride, count as an atom's unless the density has a maximum there."], "values": {"mean_charges_e": {"Pd": -0.11, "B": 0.38, "As": 0.09}, "mean_basin_volumes_Å3": {"Pd": 15.2, "B": 6.8, "As": 14.8}}, "structure": {"cell": {"a": 13.801, "b": 4.208, "c": 5.552, "beta": 111.67}, "sites": [["Pd", "4i", 0.0987, 0, 0.6944], ["Pd", "4i", 0.1938, 0, 0.3483], ["Pd", "4i", 0.3113, 0, 0.9659], ["Pd", "4i", 0.4601, 0, 0.7118], ["B", "4i", 0.3437, 0, 0.3497], ["As", "2a", 0, 0, 0]], "relaxed_in": "r²SCAN", "starting_structure": "a calculated one from the Alexandria database"}, "ground_state": {"method": "r²SCAN", "program": "our DFT code", "energy_above_hull_meV_per_atom": 84, "magnetic_order": "none"}, "run_times": {"this_property": ["Our DFT code, r²SCAN single point with Bader charges (11 atoms, 576 k-points): 23 s on 16 vCPUs (Intel Xeon)."]}}